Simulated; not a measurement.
{"formula": "Sr2InSbO6", "space_group": "P2_1/c", "property": "Mössbauer parameters", "of": {"nucleus": "121Sb"}, "method": {"name": "r²SCAN", "program": "dft", "known_error": "In our tests its isomer shifts missed 16 measured ones by 0.5 mm/s on average, and its quadrupole couplings missed 83 measured ones of various elements, three of them Sb's, by 10% in the median."}, "notes": ["The parameters are for atoms at rest. Velocities are for the γ ray of 37.13 keV. The coupling is eQVzz, for the ground level's tabulated quadrupole moment Q of −543 mb (Stone, IAEA, INDC(NDS)-0833, 2021).", "The isomer shift is against InSb, from the density at the nucleus by a straight line that is fitted to the measured shifts of 16 sites. In our tests that line put InSb itself at +0.47 mm/s, and not at zero. How well it ranks similar crystals hasn't been tested.", "Spin–orbit coupling is left out, which can move the gradients at and beside In and Sb. In our tests it moved some heavy elements' by next to nothing, and Bi's in Bi₂Se₃ by over half.", "The remaining notes are on the crystal's structure and ground state.", "The gap in r²SCAN is typically 20 to 30% too narrow, by our tests."], "caution": "The crystal's structure or ground state is in some doubt; see the notes after the results.", "values": {"sites": {"Sb": {"isomer_shift_mm_per_s": 8.31, "quadrupole_coupling_mm_per_s": -0.32, "Vzz_1e21_V_per_m2": 0.73, "asymmetry": 0.31, "Vzz_axis": "at 50° to its shortest bond (to O)"}}}, "structure": {"cell": {"a": 5.736, "b": 5.754, "c": 9.925, "beta": 125.2}, "sites": [["Sr", "4e", 0.2563, 0.0298, 0.75], ["In", "2a", 0, 0, 0], ["Sb", "2d", 0.5, 0, 0.5], ["O", "4e", 0.1901, 0.016, 0.2604], ["O", "4e", 0.2628, 0.7064, 0.0362], ["O", "4e", 0.3338, 0.2258, 0.038]], "relaxed_in": "r²SCAN", "starting_structure": "a calculated one from the Materials Project"}, "ground_state": {"method": "r²SCAN", "program": "dft", "energy_above_hull_meV_per_atom": 0, "magnetic_order": "none"}, "notes_on_the_results": {"notes": ["By Löwdin's projections, Sb's valence shell holds 0.92 s and 1.78 p electrons, of which the p orbital along the axis of Vzz holds 0.59 electrons, and the two across it 0.59 each on average. These counts move charge from anions to cations, so they compare only between sites with like neighbours, and to about 0.03 electron. In our tests an imbalance of under 0.2 electron followed the gradient poorly. In a few test crystals an s electron was worth about −19 mm/s of shift, and a p electron +1.", "The remaining notes are on the crystal's structure and ground state.", "Learned potentials relaxed some other structures of this formula and put them higher, and DFT didn't calculate them, so one may still be lower."]}, "run_times": {"this_property": ["r²SCAN single point with electric field gradients (20 atoms, 150 k-points): 7 s on 16 vCPUs (AMD EPYC).", "r²SCAN single point (20 atoms, 150 k-points): 12 s on 16 vCPUs (AMD EPYC).", "Together these used 5.1 vCPU-minutes."]}}